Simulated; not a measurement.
{"title": "As in place of Si, by its depth in Si(001)-2×1, with its top layer of Ge", "sort": "surface segregation", "process": "epitaxy on Si from the vapour, or its doping, pretreatment or contamination", "equation": "As (deep) + Si (shallow) → As (shallow) + Si (deep)", "surface": "Si(001)-2×1, with its top layer of Ge: rows of dimers, eight to a cell. It is clean.", "series": [{"series": "surface segregation, as the top layers change (dopant: As; crystal: Si; face: (001)-2×1; cover: none)", "what_changes": "the top layers", "here": "with its top layer of Ge, where the dopant replaces only Si, whose outermost layer is the buried second one"}, {"series": "surface segregation, as the dopant changes (crystal: Si; face: (001)-2×1; cover: none; top layers: with its top layer of Ge; where the dopant replaces only Si, whose outermost layer is the buried second one)", "what_changes": "the dopant", "here": "As"}], "method": {"slab": "The slab has 14 atomic layers, and was built at the bulk's r²SCAN+rVV10 lattice constants. Its lowest two layers are held, as is the underside's ending of H. The top's reconstruction and cover were chosen, and weren't tested against others. The dopant was relaxed from the lattice's sites. No other form, such as an interstitial, was searched for. For this record DFT relaxed all but the 64 held atoms of the slab's 256 (Ge₁₆Si₂₀₇AsH₃₂), in a periodic cell of 15.37 by 15.37 Å at 90° (2.36 nm²) that is 32.5 Å high.", "dft": "Plane-wave PAW DFT in our DFT code, with a cutoff of 510 eV (around which the plane waves fade out), the single k-point (0.25, 0.25), Gaussian smearing of 0.02 eV and a dipole correction. Structures were converged on r²SCAN+rVV10's own forces, to 0.03 eV/Å unless a doubt says otherwise, by our optimiser, in which a learned potential only chooses the next point. Each energy is then a single point with a search for lower electronic states, magnetic ones included. The values in HSE06-D3(BJ), rev-vdW-DF2 and RPBE are such single points on r²SCAN+rVV10's structures, and not those methods' own minima or saddles. RPBE has no dispersion term, so can put a state that dispersion binds, as it does a large adsorbed molecule, far too high. The values on a finer k-mesh are single points on the same structures.", "search": "Each slab was relaxed by DFT from the built lattice, with no search for rebuilt forms, so a lower form may exist.", "warnings": "The optimiser's points go through the program's interface for dynamics, which can warn of a trajectory's energy whenever the search jumps to an unrelated structure. A real change of electronic state at a given structure shows against its single point, and is then listed as a doubt."}, "known_errors": ["This sort of step missed our check against measurements. Against 6 measured segregation enthalpies on Si(001) and Ge(001), r²SCAN+rVV10 was off by 0.29 eV on average (53% of their mean size), and too low in 4. On the same structures the error was 0.30 eV (53%) in HSE06-D3(BJ), 0.26 eV (47%) in rev-vdW-DF2, 0.28 eV (51%) in RPBE. Of 9 differences over 0.3 eV between those cases, r²SCAN+rVV10 had the right sign in 8, and was off by 0.39 eV (72%) on average. The references are all one laboratory's, from growth that may not have reached equilibrium, and no compound was checked.", "On our structures, mostly of non-metals, VASP's single points repeated 133 of r²SCAN+rVV10's barriers to 0.008 eV on average (1% of their mean size), and 159 reaction energies to 0.012 eV (1%). A finer k-mesh moved such values by under 0.01 eV on average (under 1%), and by 0.17 eV at most.", "Segregation energies can depend more on the k-mesh than that average, where the dopant gives a carrier. A dopant can also give its carrier to the surface's own states, and its energy then needn't have levelled off by the deep reference's layer.", "Energies are electronic ones, extrapolated to no smearing, with no zero-point, thermal or entropy terms and no spin–orbit coupling. They hold for this slab and coverage, and the slab's size wasn't varied for this case."], "doubts": ["Some of these results are doubtful; see the notes after them."], "values": [{"quantity": "segregation energy to the second atomic layer", "definition": "The neutral slab's energy with the As atom there, less that with it in the ninth atomic layer, so it's negative where the shallower site is favoured. There is one As atom to 236 Å² of the face, so neither state is the dilute bulk's. A state whose carrier was spread out was also relaxed from the structure and moments of one in which it's trapped.", "eV": {"r²SCAN+rVV10": -0.55, "HSE06-D3(BJ)": -0.6, "rev-vdW-DF2": -0.52, "RPBE": -0.58, "r²SCAN+rVV10 on a finer k-mesh": -0.47}, "agreement": "The slab's 3 methods with dispersion agree on the sign, and span 0.08 eV, or 15% of r²SCAN+rVV10's value. RPBE, without dispersion, has the same sign as r²SCAN+rVV10."}, {"quantity": "segregation energy to the third atomic layer (between the dimer rows)", "definition": "As for the value before, at this site.", "eV": {"r²SCAN+rVV10": -0.14, "HSE06-D3(BJ)": -0.14, "rev-vdW-DF2": -0.16, "RPBE": -0.16, "r²SCAN+rVV10 on a finer k-mesh": -0.14}, "agreement": "The slab's 3 methods with dispersion agree on the sign, and span 0.02 eV, or 14% of r²SCAN+rVV10's value. RPBE, without dispersion, has the same sign as r²SCAN+rVV10."}, {"quantity": "segregation energy to the third atomic layer (under a dimer row)", "definition": "As for the value before, at this site.", "eV": {"r²SCAN+rVV10": -0.31, "HSE06-D3(BJ)": -0.31, "rev-vdW-DF2": -0.27, "RPBE": -0.26, "r²SCAN+rVV10 on a finer k-mesh": -0.28}, "agreement": "The slab's 3 methods with dispersion agree on the sign, and span 0.04 eV, or 13% of r²SCAN+rVV10's value. RPBE, without dispersion, has the same sign as r²SCAN+rVV10."}, {"quantity": "segregation energy to the fourth atomic layer (between the dimer rows)", "definition": "As for the value before, at this site.", "eV": {"r²SCAN+rVV10": -0.17, "HSE06-D3(BJ)": -0.17, "rev-vdW-DF2": -0.17, "RPBE": -0.17, "r²SCAN+rVV10 on a finer k-mesh": -0.17}, "agreement": "The slab's 3 methods with dispersion agree on the sign, and span 0.00 eV, or 0% of r²SCAN+rVV10's value. RPBE, without dispersion, has the same sign as r²SCAN+rVV10."}, {"quantity": "segregation energy to the fourth atomic layer (under a dimer row)", "definition": "As for the value before, at this site.", "eV": {"r²SCAN+rVV10": -0.36, "HSE06-D3(BJ)": -0.37, "rev-vdW-DF2": -0.3, "RPBE": -0.29, "r²SCAN+rVV10 on a finer k-mesh": -0.35}, "agreement": "The slab's 3 methods with dispersion agree on the sign, and span 0.07 eV, or 19% of r²SCAN+rVV10's value. RPBE, without dispersion, has the same sign as r²SCAN+rVV10."}, {"quantity": "segregation energy to the sixth atomic layer", "definition": "As for the value before, at this site.", "eV": {"r²SCAN+rVV10": -0.12, "HSE06-D3(BJ)": -0.13, "rev-vdW-DF2": -0.11, "RPBE": -0.11, "r²SCAN+rVV10 on a finer k-mesh": -0.13}, "agreement": "The slab's 3 methods with dispersion agree on the sign, and span 0.02 eV, or 17% of r²SCAN+rVV10's value. RPBE, without dispersion, has the same sign as r²SCAN+rVV10."}], "notes": ["HSE06-D3(BJ)'s values are less sure, since the program warned of the state “As in the third atomic layer (between the dimer rows)”, the state “As in the third atomic layer (under a dimer row)”, the state “As in the fourth atomic layer (between the dimer rows)”, the state “As in the fourth atomic layer (under a dimer row)”, the state “As in the sixth atomic layer” and the state “As in the ninth atomic layer” (gap may close)."], "states": {"about": "All of these are r²SCAN+rVV10's, unless a key names another method. An atom's number is its place in the cell, and a bonded neighbour is any atom within about 1.3 times the sum of the covalent radii, which at a saddle can be a mere contact. Bader's charges are left out where their basins were doubtful, and on a slab with covalent bonds between like atoms, where their signs can mislead. Löwdin's are on another scale, and are too positive by the electrons that their orbitals miss, as their mean shows. Atoms' moments are Hirshfeld's. A slab's gap and edges are those of the whole thin slab at its k-points, surface states and underside included, so they aren't the material's own. Those points omit Γ, so they can overstate even the slab's gap, and serve only to compare states. The dipole is the whole cell's, and is positive where its positive end is on top.", "each": [{"state": "As in the second atomic layer", "formula": "Ge₁₆Si₂₀₇AsH₃₂", "forms_relaxed_by_dft": 5, "bonded_neighbours_Å": {"As23": "Si39 2.38, Si38 2.41, Ge11 2.48, Ge7 2.55"}, "loewdin_charges_e": {"As23": 0.05, "mean of all atoms": 0.04}, "moments_muB": {"cell": 1.0, "Ge11": 0.54}, "gap_eV": {"r²SCAN+rVV10": 0.55, "HSE06-D3(BJ)": 0.89}, "band_edges_from_the_vacuum_eV": {"r²SCAN+rVV10": {"highest_filled": -5.05, "lowest_empty": -4.5}, "HSE06-D3(BJ)": {"highest_filled": -5.14, "lowest_empty": -4.25}}, "dipole_e_Å": -0.14, "positions_Å": "Ge7 8.20 3.86 24.90; Ge11 8.45 7.76 24.56; As23 7.77 5.76 23.26; Si38 5.73 5.78 21.99; Si39 9.63 5.77 21.77"}, {"state": "As in the third atomic layer (between the dimer rows)", "formula": "Ge₁₆Si₂₀₇AsH₃₂", "forms_relaxed_by_dft": 4, "bonded_neighbours_Å": {"As38": "Si58 2.44, Si54 2.44, Si22 2.44, Si23 2.44"}, "loewdin_charges_e": {"As38": 0.05, "mean of all atoms": 0.04}, "moments_muB": {"cell": 1.0}, "gap_eV": {"r²SCAN+rVV10": 0.15, "HSE06-D3(BJ)": 0.22}, "band_edges_from_the_vacuum_eV": {"r²SCAN+rVV10": {"highest_filled": -4.62, "lowest_empty": -4.46}, "HSE06-D3(BJ)": {"highest_filled": -4.46, "lowest_empty": -4.25}}, "dipole_e_Å": -0.21, "positions_Å": "Si22 3.70 5.90 23.31; Si23 7.83 5.63 23.31; As38 5.77 5.77 22.03; Si54 5.75 3.79 20.60; Si58 5.79 7.74 20.60"}, {"state": "As in the third atomic layer (under a dimer row)", "formula": "Ge₁₆Si₂₀₇AsH₃₂", "forms_relaxed_by_dft": 2, "bonded_neighbours_Å": {"As39": "Si59 2.38, Si55 2.39, Si23 2.42, Si24 2.42"}, "loewdin_charges_e": {"As39": 0.06, "mean of all atoms": 0.04}, "moments_muB": {"cell": 1.0, "Ge8": 0.2, "Ge11": 0.2}, "gap_eV": {"r²SCAN+rVV10": 0.21, "HSE06-D3(BJ)": 0.34}, "band_edges_from_the_vacuum_eV": {"r²SCAN+rVV10": {"highest_filled": -4.69, "lowest_empty": -4.49}, "HSE06-D3(BJ)": {"highest_filled": -4.59, "lowest_empty": -4.25}}, "dipole_e_Å": -0.21, "positions_Å": "Si23 7.77 5.67 23.31; Si24 11.45 5.87 23.31; As39 9.61 5.77 21.74; Si55 9.61 3.78 20.42; Si59 9.61 7.75 20.42"}, {"state": "As in the fourth atomic layer (between the dimer rows)", "formula": "Ge₁₆Si₂₀₇AsH₃₂", "forms_relaxed_by_dft": 4, "bonded_neighbours_Å": {"As58": "Si75 2.43, Si74 2.44, Si38 2.44, Si42 2.44"}, "loewdin_charges_e": {"As58": 0.04, "mean of all atoms": 0.04}, "moments_muB": {"cell": 1.0}, "gap_eV": {"r²SCAN+rVV10": 0.15, "HSE06-D3(BJ)": 0.21}, "band_edges_from_the_vacuum_eV": {"r²SCAN+rVV10": {"highest_filled": -4.62, "lowest_empty": -4.48}, "HSE06-D3(BJ)": {"highest_filled": -4.47, "lowest_empty": -4.26}}, "dipole_e_Å": -0.28, "positions_Å": "Si38 5.76 5.71 22.08; Si42 5.76 9.66 22.08; As58 5.78 7.69 20.64; Si74 3.85 7.69 19.16; Si75 7.71 7.69 19.15"}, {"state": "As in the fourth atomic layer (under a dimer row)", "formula": "Ge₁₆Si₂₀₇AsH₃₂", "forms_relaxed_by_dft": 4, "bonded_neighbours_Å": {"As59": "Si75 2.40, Si76 2.40, Si43 2.41, Si39 2.42"}, "loewdin_charges_e": {"As59": 0.02, "mean of all atoms": 0.04}, "moments_muB": {"cell": 1.0, "Ge8": 0.13, "Ge16": 0.13, "Ge11": 0.12}, "gap_eV": {"r²SCAN+rVV10": 0.18, "HSE06-D3(BJ)": 0.29}, "band_edges_from_the_vacuum_eV": {"r²SCAN+rVV10": {"highest_filled": -4.68, "lowest_empty": -4.5}, "HSE06-D3(BJ)": {"highest_filled": -4.55, "lowest_empty": -4.27}}, "dipole_e_Å": -0.26, "positions_Å": "Si39 9.61 5.71 21.86; Si43 9.61 9.66 21.86; As59 9.61 7.69 20.47; Si75 7.61 7.69 19.16; Si76 11.63 7.69 19.17"}, {"state": "As in the sixth atomic layer", "formula": "Ge₁₆Si₂₀₇AsH₃₂", "forms_relaxed_by_dft": 4, "bonded_neighbours_Å": {"As87": "Si102 2.41, Si75 2.42, Si71 2.42, Si103 2.43"}, "loewdin_charges_e": {"As87": 0.04, "mean of all atoms": 0.04}, "moments_muB": {"cell": 1.0}, "gap_eV": {"r²SCAN+rVV10": 0.14, "HSE06-D3(BJ)": 0.22}, "band_edges_from_the_vacuum_eV": {"r²SCAN+rVV10": {"highest_filled": -4.63, "lowest_empty": -4.49}, "HSE06-D3(BJ)": {"highest_filled": -4.48, "lowest_empty": -4.26}}, "dipole_e_Å": -0.48, "positions_Å": "Si71 7.63 3.79 19.25; Si75 7.67 7.74 19.24; As87 7.66 5.76 17.84; Si102 5.71 5.76 16.42; Si103 9.66 5.77 16.47"}, {"state": "As in the ninth atomic layer", "formula": "Ge₁₆Si₂₀₇AsH₃₂", "forms_relaxed_by_dft": 4, "bonded_neighbours_Å": {"As139": "Si151 2.42, Si155 2.42, Si122 2.42, Si123 2.43"}, "loewdin_charges_e": {"As139": 0.04, "mean of all atoms": 0.04}, "moments_muB": {"cell": 1.0}, "gap_eV": {"r²SCAN+rVV10": 0.12, "HSE06-D3(BJ)": 0.2}, "band_edges_from_the_vacuum_eV": {"r²SCAN+rVV10": {"highest_filled": -4.64, "lowest_empty": -4.51}, "HSE06-D3(BJ)": {"highest_filled": -4.48, "lowest_empty": -4.28}}, "dipole_e_Å": -0.78, "positions_Å": "Si122 5.71 7.69 15.15; Si123 9.66 7.69 15.18; As139 7.69 7.69 13.76; Si151 7.69 5.71 12.37; Si155 7.69 9.66 12.37"}]}, "notes_on_the_results": {"doubts": ["In the deep reference the dopant's carrier is spread out, while with the dopant in some shallower sites it's trapped on one other atom. Those values include that trapping, which a hybrid tends to favour.", "In the deep reference the dopant's carrier lies mostly on atoms of the surface. So that is no neutral dopant in the bulk, and each value depends on the reference's depth, through the two charges' attraction."]}, "run_times": ["a run of our DFT code that needed more memory, 27 runs (256 atoms): 341 to 1,134 s each on 16 vCPUs (AMD EPYC, Intel Xeon).", "r²SCAN+rVV10 relaxation in our DFT code, with the learned potential PET-MAD choosing the steps, 27 runs (256 atoms): 276 to 1,503 s each on 32 vCPUs (AMD EPYC, Intel Xeon).", "r²SCAN+rVV10 single point in our DFT code, with a search for lower electronic states, 27 runs (256 atoms): 313 to 1,270 s each on 16 vCPUs (AMD EPYC, AMD EPYC 9R45, Intel Xeon, Intel Xeon 6975P-C).", "rev-vdW-DF2 single point in our DFT code, with a search for lower electronic states, 7 runs (256 atoms): 277 to 1,025 s each on 16 vCPUs (AMD EPYC, Intel Xeon, Intel Xeon 6975P-C).", "RPBE single point in our DFT code, with a search for lower electronic states, 7 runs (256 atoms): 383 to 941 s each on 16 vCPUs (AMD EPYC, Intel Xeon).", "HSE06-D3(BJ) single point in our DFT code, with a search for lower electronic states, 6 runs (256 atoms): 36 to 45 s each on one H100.", "a run of our DFT code that needed more memory, 7 runs (256 atoms): 555 to 1,320 s each on 60 vCPUs (AMD EPYC).", "r²SCAN+rVV10 single point in our DFT code, with a search for lower electronic states, 7 runs (256 atoms): 964 to 1,304 s each on 32 vCPUs (AMD EPYC).", "HSE06-D3(BJ) single point in our DFT code, with a search for lower electronic states (256 atoms): 1,742 s on 32 vCPUs (Intel Xeon)."]}